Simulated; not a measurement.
{"step": "CH3NCH* → CH3NC* + H*", "face": "C49-TiSi₂(021)", "about": "Part of a network of reactions for the thermal atomic layer deposition of TiSi2 on itself. The slab was cut from the crystal at rev-vdW-DF2's lattice (a = 3.537, b = 13.585, c = 3.572 Å), and is 8.6 Å thick, with its lowest 56% of atoms held and Si outermost. In rev-vdW-DF2 it had the lowest surface energy, by only 0.1%, of 34 endings of 9 low-index faces that aren't polar, each in its smallest cell, at chemical potentials midway between those of the film's equilibria with its two neighbouring solids. In rev-vdW-DF2's tests of this slab with Cl, CO and an adatom, a finer k-mesh than the energies' moved an energy of adsorption by up to 0.010 eV (0.7%), a wider cell (where the site was the same) by 0.01 eV (0.8%), and more held layers by 0.04 eV (3.3%), where the percentages are of those energies' mean size. By rev-vdW-DF2's static energies this ending would take up more Si even at the film's Si-poor limit, so a lone fragment here binds to a face that would probably be partly covered. The solid TiSi2 of a cycle's reactions is the usual form, against which this one's static energy is -0.015 eV an atom in rev-vdW-DF2. The film is taken to be this form of the crystal, though it may grow in another, or be amorphous.", "method": "Plane-wave PAW DFT in our DFT code. rev-vdW-DF2 made the structures and vibrations, from starts that learned potentials proposed, and r²SCAN+rVV10, optB88-vdW and RPBE are single points on those structures. optB88-vdW is close kin to rev-vdW-DF2, so their agreement shows little, and RPBE has no dispersion, so it binds large fragments too weakly. A star marks what is adsorbed. Each fragment is alone in its cell on a clean face, where a film that grows is crowded and rough. Energies are electronic, with no zero-point energy unless they say so. The slab is Ti30Si60, with its lowest 50 atoms held, in a cell of 1.36 nm² by 25 Å, with a dipole correction. Its k-mesh is 2×2 shifted for structures and 3×3 for energies, which are extrapolated from a Gaussian smearing of 0.2 eV. Each energy had a search for lower electronic states. rev-vdW-DF2's also tested for a magnet, and the other methods have spin only where it found one. Wavenumbers are with the slab held still, so by the reduced mass the stretch of a bond to one of its atoms is too low, by up to about half where that atom is much the lighter. Reactants and products are each at their lowest found, and apart, from runs that aren't among those timed here. Atoms count as bonded within 1.22 times the sum of their covalent radii plus 0.1 Å, and hollows of different stacking aren't told apart.", "search": "The learned potential PET-MAD began 18 scans and 40 guesses with the bonds half made, and refined the lowest, which it also tried at 24 other places. Another learned potential climbed from 32 copies of the lowest tops. DFT tried 1 of the lowest paths, and a lower one may exist. Moves between sites and conformers are taken to be faster than the step. One calculator jumped between all these structures, which is the likely cause of any warning on its trajectory's energy.", "known_errors": ["Against 15 barriers of small molecules on Ru, Rh, Ir and NiAl, derived from measurements (three are those of functionals that match molecular beams, one of them RPBE), the mean absolute error was 0.41 eV (46% of the mean size) in rev-vdW-DF2, 0.50 (55%) in r²SCAN+rVV10, 0.35 (39%) in optB88-vdW and 0.16 (18%) in RPBE. On average rev-vdW-DF2 put the 7 from the gas 0.56 eV (77%) too low, the 5 splittings on the surface 0.29 eV (31%) too low and the 3 recombinations 0.28 eV (22%) too high. In rev-vdW-DF2, 29 differences between them of over 0.2 eV (0.87 on average) were 58% off, and 86% had the right sign. So rev-vdW-DF2 missed our pass mark (0.2 eV and 25%, with differences under 50% off and 85% right in sign). RPBE met it. Trends between faces are barely tested. No measured case had a halogen, a precursor or a large ligand, or was on Mo or a silicide.", "A random 162 steps were searched again on PET-MAD alone, about three times as hard and from another seed. In rev-vdW-DF2 its top was over 0.1 eV lower (about 14% of a typical barrier) in 24, and that much higher in 11. Only 10 of the lower ones were converged saddles that lead to the products, and those were at most 0.5 eV lower.", "As a test of the program alone, VASP made r²SCAN+rVV10 single points on the same structures for 1099 steps of smaller fragments without spin. Its barriers differed from our DFT code's by a mean 0.004 eV (0.6% of their mean size), and by at most 0.03."], "outcome": "The top is a saddle that was converged on DFT's forces, with a negative curvature along its mode. DFT relaxations from its two sides gave the structures before and after it. Those could stop at 0.05 eV/Å, so either may be a shelf and no true minimum.", "top_above_the_reactants_eV": {"rev-vdW-DF2": 0.67, "r²SCAN+rVV10": 0.76, "optB88-vdW": 0.77, "RPBE": 0.96, "range": "0.29 eV, 37% of their mean size (0.10 eV without RPBE)"}, "reaction_energy_eV": {"rev-vdW-DF2": 0.24, "r²SCAN+rVV10": 0.28, "optB88-vdW": 0.31, "RPBE": 0.53, "range": "0.29 eV, 85% of their mean size (0.07 eV without RPBE)", "signs": "agree"}, "rates": {"about": "By transition-state theory, at kT/h over the highest in free energy of the top and the two sides, with no tunnelling, diffusion or count of equivalent paths. Where two fragments meet, a constant is per site, and is to be multiplied by both coverages. The adsorbate's atoms vibrate harmonically on a rigid slab, with imaginary modes and those under 50 cm⁻¹ raised to that, which understates the entropy of what is loosely bound.", "°C": [200, 300, 400], "forward": {"rev-vdW-DF2_zero_point_change_to_the_top_eV": -0.17, "rev-vdW-DF2_prefactor_over_the_top_at_300_°C_per_s": "2.2e+12", "log10_rate_constant_per_s": {"rev-vdW-DF2": [6.9, 7.9, 8.6], "r²SCAN+rVV10": [5.9, 7.1, 7.9], "optB88-vdW": [5.9, 7.1, 7.9], "RPBE": [3.8, 5.3, 6.4], "range": [3.1, 2.6, 2.2], "range_without_RPBE": [1.0, 0.8, 0.7]}}, "backward": {"rev-vdW-DF2_zero_point_change_to_the_top_eV": -0.03, "rev-vdW-DF2_prefactor_over_the_top_at_300_°C_per_s": "7.0e+12", "log10_rate_constant_per_s": {"rev-vdW-DF2": [8.6, 9.4, 9.9], "r²SCAN+rVV10": [8.1, 8.9, 9.5], "optB88-vdW": [8.3, 9.1, 9.7], "RPBE": [8.6, 9.3, 9.9], "range": [0.5, 0.5, 0.4], "range_without_RPBE": [0.5, 0.5, 0.4]}}}, "in_rev-vdW-DF2": {"apart": {"CH3NCH*": "C to 1 Si; N to 1 Ti", "CH3NC*": "C to 1 Si and 2 Ti; N to 1 Si and 1 Ti", "H*": "H to 1 Si"}, "along_the_path": {"before": {"eV_against_the_top_on_the_structures_mesh": -0.46, "parting_C1–H2_Å": 1.12, "bonded": "C to 1 Si and 2 Ti; N to 1 Si and 1 Ti"}, "top": {"eV_against_the_top_on_the_structures_mesh": 0.0, "parting_C1–H2_Å": 1.59, "bonded": "C to 1 Si and 2 Ti; H to 1 Si and 1 Ti; N to 1 Si and 1 Ti"}, "after": {"eV_against_the_top_on_the_structures_mesh": -0.25, "parting_C1–H2_Å": 2.5, "bonded": "C to 1 Si and 2 Ti; H to 1 Si; N to 1 Si and 1 Ti"}}, "at_the_top": {"bonds_to_the_slab_Å": {"C1–Si(s)": [1.89], "C1–Ti(s)": [2.2, 2.21], "H2–Si(s)": [1.79], "H2–Ti(s)": [1.89], "N3–Si(s)": [1.9], "N3–Ti(s)": [2.17]}, "own_bonds_Å": {"C1–N3": 1.41, "N3–C4": 1.48, "C4–H5": 1.1, "C4–H6": 1.1, "C4–H7": 1.1}, "bader_charge_e": -2.01, "bader_charges_e": {"C1": -0.78, "H2": -0.24, "N3": -1.38, "C4": 0.32, "H5": 0.03, "H6": 0.03, "H7": 0.02}, "work_function_eV": {"clean": 4.95, "with_it": 4.54}, "d_band_centre_of_the_bonded_atoms_when_clean_eV": 1.01, "largest_move_of_a_slab_atom_Å": 0.21, "wavenumbers_cm-1": "929i 137 181 213 294 352 412 556 578 890 908 1082 1120 1147 1338 1396 1419 1435 2925 2996 3014", "structure_Å": "C1 0.00 0.00 0.35; H2 0.25 -1.57 0.41; N3 -1.37 0.05 0.71; C4 -1.75 0.57 2.03; H5 -2.80 0.87 2.02; H6 -1.13 1.45 2.28; H7 -1.59 -0.21 2.79; Ti(s) -1.11 1.19 -1.13; Ti(s) 1.36 -1.06 -1.03; Si(s) 1.27 1.39 0.19; Si(s) -0.25 -3.09 -0.39; Si(s) -2.70 -0.80 -0.36"}}, "run_times": ["a search for a fragment's poses with the learned potential PET-MAD (97 atoms): 944 s on 16 vCPUs (Intel Xeon).", "a search for a step's saddles with the learned potential PET-MAD (97 atoms): 937 s on 16 vCPUs (AMD EPYC).", "rev-vdW-DF2 search for a saddle and its ends in our DFT code, with the learned potential PET-MAD choosing the steps (97 atoms): 255 s on 16 vCPUs (AMD EPYC).", "rev-vdW-DF2 relaxation of a slab in our DFT code (90 atoms): 52 s on 16 vCPUs (Intel Xeon).", "rev-vdW-DF2 single point on a slab in our DFT code, with a search for lower electronic states, 3 runs (90 to 97 atoms): 31 to 283 s each on 16 vCPUs (AMD EPYC, Intel Xeon).", "r²SCAN+rVV10 single point on a slab in our DFT code, with a search for lower electronic states, 2 runs (90 to 97 atoms): 119 to 159 s each on 16 vCPUs (AMD EPYC).", "optB88-vdW single point on a slab in our DFT code, with a search for lower electronic states, 2 runs (90 to 97 atoms): 33 to 57 s each on 16 vCPUs (AMD EPYC, Intel Xeon).", "RPBE single point on a slab in our DFT code, with a search for lower electronic states, 2 runs (90 to 97 atoms): 40 to 44 s each on 16 vCPUs (AMD EPYC).", "searches for saddles and their ends with a learned potential, and not DFT (97 atoms): 17 s on one shared H100.", "rev-vdW-DF2 force constants of an adsorbate by finite differences in our DFT code, 2 runs (97 atoms): 292 to 752 s each on 16 vCPUs (AMD EPYC, Intel Xeon)."]}